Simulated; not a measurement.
{"formula": "MgTiN2", "space_group": "I4_1/amd", "property": "spin–orbit splittings at the band edges", "method": {"name": "r²SCAN with spin–orbit coupling", "program": "dft", "known_error": "In our tests on 11 semiconductors with no atom heavier than tellurium, r²SCAN's split-off energies were typically 5% under the measured ones (in Carrier and Wei, arXiv:cond-mat/0403409), while its gaps are usually too narrow, and its spin splittings have had only one test against measurement (Sakano et al., arXiv:1205.3005)."}, "notes": ["The bands, and so the gap, were made self-consistent with spin–orbit coupling, with no atom moved.", "The crystal has an inversion, which with time reversal keeps every level twofold, so no band's spins are split."], "caution": "The crystal's structure or ground state is in some doubt; see the notes after the results.", "structure": {"origin_choice": 2, "cell": {"a": 4.238, "c": 8.628}, "sites": [["Mg", "4a", 0, 0.75, 0.125], ["Ti", "4b", 0, 0.25, 0.375], ["N", "8e", 0, 0.25, 0.1373]], "relaxed_in": "r²SCAN", "starting_structure": "a calculated one from the Alexandria database"}, "values": {"r²SCAN_gap_without_the_coupling_eV": 0.12, "r²SCAN_gap_with_the_coupling_eV": 0.12, "valence_top_at": "Γ", "conduction_bottom_at": "Γ", "valence_spin_splitting_meV": 0, "valence_spin_splitting_coefficient_α_eV_Å": 0, "conduction_spin_splitting_meV": 0, "conduction_spin_splitting_coefficient_α_eV_Å": 0}, "ground_state": {"method": "r²SCAN", "program": "dft", "energy_above_hull_meV_per_atom": 38, "magnetic_order": "none"}, "notes_on_the_results": {"notes": ["Without the coupling, the valence edge at Γ has three levels within 42 meV. With it, the second pair of levels there lies 35 meV lower than the first, and the third 59 meV lower. The closest fit to one threefold level has a split-off energy of 30 meV. That doesn't count as a value, since unrelated levels can fit so small an energy by chance.", "Without the coupling, the conduction edge isn't a threefold level that lies clear of the other bands, so it gets no split-off energy.", "The remaining notes are on the crystal's structure and ground state.", "The crystal lies 38 meV per atom above another structure of this formula, one from the Materials Project in space group R-3m.", "In r²SCAN, a gap as narrow as this crystal's is often half the real one, or less."]}, "run_times": {"this_property": ["r²SCAN+SOC single point with band energies (8 atoms, 200 k-points, with a search for the band edges over many further k-points): 8 s on 16 vCPUs (AMD EPYC)."]}}